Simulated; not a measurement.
{"formula": "Cs2K3NaBr6", "space_group": "C2/m", "property": "electric field gradients and quadrupole couplings", "method": {"name": "r²SCAN+rVV10", "program": "dft", "known_error": "In our tests on 74 crystals, 83 quadrupole couplings of various elements lay typically 10% from the measured ones, and within 25% four times in five, though small ones can be far off."}, "notes": ["The gradients are for atoms at rest. Vzz is the tensor's principal value of largest size. A coupling is the size of eQVzz/h, for the isotope's tabulated quadrupole moment Q (Stone, IAEA, INDC(NDS)-0833, 2021). A site's number counts its element's sites in the structure's order.", "The remaining notes are on the crystal's structure and ground state.", "The gap of a halide in r²SCAN+rVV10 is typically 25 to 35% too narrow, by our tests."], "caution": "Some of these results are doubtful; see the notes after them.", "values": {"sites": {"Cs": {"Vzz_1e21_V_per_m2": 1.06, "asymmetry": 0.71, "isotope": "133Cs", "quadrupole_coupling_size_MHz": 0.088, "highest_NQR_line_MHz": 0.018}, "K1": {"Vzz_1e21_V_per_m2": 2.23, "asymmetry": 0.42, "isotope": "39K", "quadrupole_coupling_size_MHz": 3.26, "highest_NQR_line_MHz": 1.67}, "K2": {"Vzz_1e21_V_per_m2": 0.8, "asymmetry": 0.9, "isotope": "39K", "quadrupole_coupling_size_MHz": 1.17, "highest_NQR_line_MHz": 0.66}, "Na": {"Vzz_1e21_V_per_m2": -0.4, "asymmetry": 0.45, "isotope": "23Na", "quadrupole_coupling_size_MHz": 1.0, "highest_NQR_line_MHz": 0.518}, "Br1": {"Vzz_1e21_V_per_m2": 4.3, "asymmetry": 0.69, "Vzz_axis": "towards a neighbouring Na", "isotope": "79Br", "quadrupole_coupling_size_MHz": 32.1, "highest_NQR_line_MHz": 17.3}, "Br2": {"Vzz_1e21_V_per_m2": 3.93, "asymmetry": 0.48, "Vzz_axis": "towards a neighbouring Na", "isotope": "79Br", "quadrupole_coupling_size_MHz": 29.3, "highest_NQR_line_MHz": 15.2}}}, "structure": {"cell": {"a": 8.288, "b": 14.244, "c": 8.124, "beta": 109.81}, "sites": [["Cs", "4g", 0, 0.1662, 0], ["K", "2c", 0, 0, 0.5], ["K", "4h", 0, 0.3291, 0.5], ["Na", "2b", 0, 0.5, 0], ["Br", "4i", 0.2918, 0, 0.2505], ["Br", "8j", 0.2405, 0.3477, 0.2629]], "relaxed_in": "r²SCAN+rVV10", "starting_structure": "a calculated one from the Alexandria database"}, "ground_state": {"method": "r²SCAN+rVV10", "program": "dft", "energy_above_hull_meV_per_atom": 52, "magnetic_order": "none"}, "notes_on_the_results": {"notes": ["By Löwdin's projections, Br1's p orbital along the axis of Vzz holds 1.89 electrons, and the two across it 1.88 each on average; Br2's p orbital along the axis of Vzz holds 1.90 electrons, and the two across it 1.88 each on average. These counts move charge from anions to cations, so they compare only between sites with like neighbours, and to about 0.03 electron. In our tests an imbalance of under 0.2 electron followed the gradient poorly.", "Where the asymmetry is near 1, Vzz's sign and axis say little."]}, "run_times": {"this_property": ["r²SCAN+rVV10 single point with electric field gradients (12 atoms, 100 k-points): 11 s on 16 vCPUs (Intel Xeon).", "r²SCAN+rVV10 single point (12 atoms, 100 k-points): 11 s on 16 vCPUs (Intel Xeon).", "Together these used 5.9 vCPU-minutes."]}}